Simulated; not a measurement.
{"formula": "C18H13Br", "space_group": "P-1", "property": "Bader charges", "method": {"name": "r²SCAN+rVV10, with Bader's analysis of the density", "program": "our DFT code", "known_error": "In our tests on over 100 crystals, our DFT code's and VASP's mean charges of an element differed by 0.01 e in the median, and by about 0.3 e at most, in perchlorates, where our DFT code's match a calculation with all the electrons."}, "notes": ["Sites are numbered by element in the order of the structure's list, and are given only where an element's atoms differ by 0.05 e or more.", "A Bader charge is not an oxidation state: in a salt it's usually smaller, and in an alloy it also counts how the atoms share the space.", "Our own script averages the atoms' charges, and gives any maximum of the density on a bond between two like atoms of a non-metal or metalloid to those atoms.", "The remaining notes are on the crystal's structure and ground state.", "In a crystal of molecules, the gap in r²SCAN+rVV10 was typically 35 to 45% narrower than by G₀W₀ in our tests."], "structure": {"cell": {"a": 6.967, "b": 9.59, "c": 10.211, "alpha": 83.56, "beta": 80.14, "gamma": 77.77}, "sites": [["C", "2i", 0.0101, 0.1771, 0.4424], ["C", "2i", 0.0501, 0.8361, 0.6779], ["C", "2i", 0.0756, 0.7049, 0.4851], ["C", "2i", 0.1953, 0.7295, 0.7286], ["C", "2i", 0.2134, 0.1135, 0.8608], ["C", "2i", 0.2238, 0.6005, 0.5328], ["C", "2i", 0.2275, 0.6071, 0.9502], ["C", "2i", 0.2427, 0.2353, 0.7789], ["C", "2i", 0.2418, 0.7303, 0.8646], ["C", "2i", 0.258, 0.6023, 0.0811], ["C", "2i", 0.2824, 0.6124, 0.6538], ["C", "2i", 0.2898, 0.8484, 0.9132], ["C", "2i", 0.3022, 0.718, 0.1313], ["C", "2i", 0.3202, 0.9786, 0.8265], ["C", "2i", 0.3181, 0.84, 0.0463], ["C", "2i", 0.3828, 0.2244, 0.664], ["C", "2i", 0.4616, 0.9688, 0.711], ["C", "2i", 0.4945, 0.0913, 0.6314], ["H", "2i", 0.0198, 0.0726, 0.2651], ["H", "2i", 0.026, 0.6942, 0.3924], ["H", "2i", 0.1254, 0.0955, 0.4798], ["H", "2i", 0.1042, 0.1224, 0.9505], ["H", "2i", 0.1549, 0.339, 0.8042], ["H", "2i", 0.1877, 0.5167, 0.9143], ["H", "2i", 0.291, 0.509, 0.4757], ["H", "2i", 0.3247, 0.7143, 0.2339], ["H", "2i", 0.3577, 0.93, 0.0837], ["H", "2i", 0.407, 0.3188, 0.5999], ["H", "2i", 0.3959, 0.5302, 0.6926], ["H", "2i", 0.3939, 0.916, 0.457], ["H", "2i", 0.4533, 0.1354, 0.3152], ["Br", "2i", 0.228, 0.4345, 0.1947]], "relaxed_in": "r²SCAN+rVV10", "starting_structure": "a measured one from the Crystallography Open Database"}, "values": {"mean_charges_e": {"C": -0.04, "H": 0.06, "Br": -0.1}, "charges_of_unlike_sites_e": {"C1": -0.05, "C2": -0.04, "C3": -0.04, "C4": -0.01, "C5": -0.04, "C6": -0.05, "C7": 0.01, "C8": -0.04, "C9": -0.01, "C10": -0.13, "C11": -0.05, "C12": -0.01, "C13": 0.01, "C14": -0.02, "C15": -0.03, "C16": -0.05, "C17": -0.05, "C18": -0.05}, "mean_basin_volumes_Å3": {"C": 11.1, "H": 6.6, "Br": 35.6}}, "ground_state": {"method": "r²SCAN+rVV10", "program": "our DFT code", "energy_above_hull_meV_per_atom": 161, "magnetic_order": "none"}, "notes_on_the_results": {"notes": ["The remaining notes are on the crystal's structure and ground state.", "Its volume ends 8% smaller than in the measured structure from which it began. The calculation leaves out thermal and zero-point expansion."]}, "run_times": {"this_property": ["Our DFT code, r²SCAN+rVV10 single point with Bader charges (64 atoms, 60 k-points): 39 s on 16 vCPUs (AMD EPYC)."]}}